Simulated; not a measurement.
{"formula": "Sr2Cu2Si", "space_group": "C2/c", "property": "optical response and colour of a metal", "method": {"name": "r²SCAN", "program": "dft", "known_error": "In our tests on 21 metals, its reflectance near 633 nm missed the measured one by 4 percentage points in the median, but by 19 to 28 in copper, TiN and AuAl₂, and in an earlier test by 38 in VN."}, "notes": ["The spectrum is that of independent particles, without local fields or spin–orbit coupling. The free electrons' damping isn't calculated, but taken as 0.1 eV. The transitions between bands are smeared by 0.1 eV, and their lifetimes, which would smooth peaks and dips, are left out.", "A reflectance is a flat surface's at normal incidence, and the colour is that of its mirror reflection in daylight. They and ε are means over polarisations. The film is free-standing and has that mean ε, and the sunlight is AM1.5G. The sphere is far smaller than the wavelength, and a value for a range is a mean over photon energy.", "r²SCAN puts the filled d bands of Cu too high, so any transitions from them begin too low, in a true metal by some tenths of an eV.", "The lowest plasmon is taken as the first energy at which ε₁ rises through zero with an ε₂ under 2, or under 5 if that zero is sharp. The strongest peak of energy loss can lie far higher. Over 8 eV ε₁ often grazes zero, so the plasmon can be many eV wide, and another zero could have counted. Its energy hasn't been tested against measurement."], "values": {"unscreened_plasma_energy_of_free_electrons_eV": 1.93, "least_unscreened_plasma_energy_over_polarisations_eV": 1.41, "polarisation_of_plasmon_and_onset": "in the direction in which the crystal conducts best", "lowest_plasmon_eV": 11.37, "interband_onset_eV": null, "reflectance_percent": {"450 nm": 50, "550 nm": 53, "633 nm": 57, "650 nm": 56}, "permittivity_at_633_nm": {"ε1": -3.5, "ε2": 14}, "interband_ε2": {"0.5 eV": 42, "0.75 eV": 44, "1 eV": 39, "1.25 eV": 32, "1.5 eV": 22, "2 eV": 13, "3 eV": 7.0, "5 eV": 5.3}, "plasmonic_quality_−ε1/ε2_at_633_nm": 0.25, "colour_CIELAB": {"L*": 78, "a*": 0, "b*": 4, "C*": 4}, "sunlight_absorbed_by_an_opaque_piece_percent": 44, "daylight_through_a_10_nm_film_percent": 35, "width_of_hyperbolic_range_eV": 0.0, "absorption_of_a_small_sphere_in_water_um2_per_um3": {"400 to 700 nm": 26, "700 to 1350 nm": 5.6}, "mean_interband_ε2_from_800_to_2500_nm": 36}, "structure": {"cell": {"a": 9.945, "b": 5.857, "c": 7.996, "beta": 102.18}, "sites": [["Sr", "8f", 0.1562, 0.1127, 0.1581], ["Cu", "8f", 0.1101, 0.3915, 0.5007], ["Si", "4e", 0, 0.623, 0.25]], "relaxed_in": "r²SCAN", "starting_structure": "a calculated one from the Alexandria database"}, "ground_state": {"method": "r²SCAN", "program": "dft", "energy_above_hull_meV_per_atom": 73, "magnetic_order": "none"}, "notes_on_the_results": {"notes": ["The free electrons' plasma energy is 1.93 eV (2.5 at 26° from a, 1.7 at 39° from c and 1.4 along b). The plasmon is given for light polarised in the direction in which the crystal conducts best. That polarisation's ε₁ first rises through zero at 0.27 eV, but with an ε₂ of 86 that is too damped to count as a plasmon. The lowest zero that is sharp, or has little loss, is the plasmon at 11.37 eV.", "For light polarised in the direction in which the crystal conducts best, the ε₂ of the transitions between bands is already over 1 at 0.3 eV, the lowest energy that is looked at, so no onset is given. A clear window, in which it stays under 1 just above the plasmon, is looked for only where the plasmon lies under 5 eV.", "At 633 nm, by axis, ε is −14 + 12i along c, −2.3 + 14i perpendicular to the bc plane and 6.0 + 16i along b. Depending on the polarisation, the reflectance runs from 45 to 74%, a contrast of 28 points by the unrounded values.", "The absorption of a small sphere of it in water has no strong, clear peak between 0.5 and 5 eV, but rises to 82 μm² per μm³ by 5 eV. The sphere's plasmon needs ε₁ near −3.5 and a small ε₂.", "From 0.86 eV to 2.48 eV, ε₁ is negative for one polarisation and positive for another, and that is the widest of several such stretches. But to count as hyperbolic it has to be larger in size than ε₂ in both, and no such range is 0.05 eV wide. Within that stretch it comes nearest at 1.80 eV, where ε is −17 + 17i at 4° from c and 7.2 + 13i along b."]}, "run_times": {"this_property": ["r²SCAN single point with independent-particle optics (10 atoms, 288 k-points, 148 bands, k·p interpolation between the k-points): 52 s on 16 vCPUs (AMD EPYC)."]}}